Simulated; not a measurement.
{"material": "amorphous Zr₀.₇La₀.₃O₁.₁₃N₀.₄₈ on monolayer MoS₂", "family": "amorphous insulators on monolayer channels", "design": {"channel": "MoS2", "host": "Zr", "guest": "La", "share": 0.3, "nitrogen": 0.3}, "what": "one cell of amorphous Zr₀.₇La₀.₃O₁.₁₃N₀.₄₈", "formula": "La11Zr26N17O43", "method": "Quenched from the melt with the learned potential PET-MAD, which also gave the vibrations, and relaxed with its cell in r²SCAN (our DFT code). The gap with vibrations is from one snapshot, so its difference from the gap at rest is noisy. A gap is at Γ. It passes over one filled level for every 20 anions, and up to as many empty ones that are spread over fewer than ten atoms. The optical permittivity is from r²SCAN in VASP.", "check_against_measurements": {"summary": "This method failed its check, against 20 barriers for holes by photoemission on MoS₂ and WS₂ of one or more layers. A change of insulator was 1.31 eV off (root mean square), where 0.5 was allowed and predicting no change gives 1.28. The values were 1.0 eV off, and the worst, one each of TiO₂ and ZnO, 2.5 eV. Three changes of channel on silica were 0.95 eV off, against 0.57. Six conduction edges by internal photoemission were from 0.4 eV too low to 1.4 eV too high. These figures are from before hydrogen was tethered to the anions in the melt. The channel's gap, which the barrier for electrons subtracts, is unchecked, as are the density, the permittivity and the bonds.", "properties": {}}, "caveats": ["By our own rule, a cell is partly crystallised if its cations' strongest Bragg peak is over half a perfect crystal's. Glassy ones have 0.15 to 0.4 of it, and some lie between.", "The hybrid's gaps of these glasses can miss those of real films by about 2 eV either way. Silica's is 9.9 eV against a measured 8.9 (Afanas'ev and Stesmans, 2000)."], "quench_ps": 13.8, "partly_crystallised": false, "density_g_cm3": 5.472, "optical_permittivity_zz": 4.931, "gap_ev": {"r2scan": 2.858, "hse06": 3.613, "dielectric_dependent_pbe0": 3.994, "dielectric_dependent_pbe0_with_vibrations": 4.014}, "cations": {"La": {"anions_around": 6.455, "median_bond_angstrom": 2.491}, "Zr": {"anions_around": 5.731, "median_bond_angstrom": 2.135}}, "largest_force_left_ev_angstrom": 0.044, "structure_from_learned_potential": {"lattice_angstrom": [[11.338, 0.0, 0.0], [0.0, 11.338, 0.0], [0.0, 0.0, 11.338]], "sites_fractional": [["O", 0.4322, 0.7822, 0.7725], ["N", 0.1371, 0.78, 0.601], ["O", 0.0296, 0.0956, 0.2336], ["N", 0.2746, 0.9676, 0.7551], ["La", 0.1461, 0.3793, 0.3831], ["Zr", 0.8131, 0.6034, 0.5183], ["O", 0.4479, 0.1427, 0.6712], ["La", 0.6879, 0.3981, 0.2736], ["Zr", 0.9648, 0.2973, 0.616], ["O", 0.5311, 0.2123, 0.8772], ["O", 0.8948, 0.6188, 0.9597], ["La", 0.9575, 0.5515, 0.1412], ["N", 0.9386, 0.6615, 0.7238], ["O", 0.9659, 0.4618, 0.5274], ["O", 0.8036, 0.0396, 0.1465], ["La", 0.4146, 0.2138, 0.4889], ["Zr", 0.5363, 0.5198, 0.9769], ["O", 0.6653, 0.0281, 0.6963], ["Zr", 0.4473, 0.0167, 0.0842], ["Zr", 0.3884, 0.2816, 0.9269], ["N", 0.2917, 0.923, 0.0783], ["O", 0.2768, 0.2255, 0.3185], ["Zr", 0.2544, 0.557, 0.9068], ["N", 0.0385, 0.8617, 0.0577], ["Zr", 0.4966, 0.7824, 0.9522], ["Zr", 0.1311, 0.7451, 0.4091], ["Zr", 0.2422, 0.7868, 0.7492], ["N", 0.9578, 0.41, 0.7711], ["La", 0.9254, 0.9059, 0.2515], ["O", 0.0224, 0.9088, 0.7807], ["O", 0.1944, 0.579, 0.4631], ["O", 0.2294, 0.2307, 0.8678], ["O", 0.1335, 0.4539, 0.9858], ["La", 0.1425, 0.0366, 0.5903], ["Zr", 0.4486, 0.9088, 0.4164], ["Zr", 0.083, 0.5817, 0.6232], ["Zr", 0.6632, 0.7291, 0.2215], ["N", 0.9597, 0.7013, 0.4682], ["Zr", 0.9268, 0.2196, 0.1576], ["N", 0.1638, 0.7267, 0.9073], ["O", 0.0423, 0.1789, 0.7351], ["Zr", 0.971, 0.7833, 0.9101], ["Zr", 0.068, 0.3105, 0.8867], ["Zr", 0.7028, 0.9447, 0.5431], ["Zr", 0.1937, 0.7732, 0.0833], ["N", 0.0011, 0.1904, 0.9922], ["O", 0.5799, 0.0573, 0.4529], ["O", 0.4588, 0.0072, 0.2651], ["O", 0.3375, 0.45, 0.2723], ["O", 0.61, 0.5822, 0.1404], ["O", 0.312, 0.7925, 0.3768], ["N", 0.2344, 0.5783, 0.725], ["N", 0.5986, 0.8523, 0.0997], ["O", 0.5417, 0.7607, 0.3523], ["N", 0.5142, 0.9679, 0.9165], ["Zr", 0.8342, 0.5302, 0.8124], ["La", 0.8678, 0.063, 0.7763], ["O", 0.2775, 0.3676, 0.5605], ["O", 0.0079, 0.3686, 0.2284], ["Zr", 0.7043, 0.9809, 0.008], ["O", 0.7209, 0.5728, 0.3746], ["N", 0.3871, 0.6444, 0.0091], ["N", 0.792, 0.3531, 0.1072], ["O", 0.3437, 0.1737, 0.0802], ["Zr", 0.9471, 0.8109, 0.6192], ["O", 0.7389, 0.9334, 0.3517], ["O", 0.6775, 0.4224, 0.8857], ["O", 0.8164, 0.8905, 0.9069], ["O", 0.5221, 0.8708, 0.5857], ["O", 0.4674, 0.6104, 0.5849], ["O", 0.0911, 0.9209, 0.3913], ["O", 0.7143, 0.5485, 0.6686], ["O", 0.6001, 0.1267, 0.1102], ["N", 0.5047, 0.3641, 0.0657], ["O", 0.1201, 0.6825, 0.2275], ["O", 0.8367, 0.7201, 0.199], ["La", 0.2143, 0.0385, 0.2727], ["Zr", 0.4004, 0.3015, 0.2071], ["O", 0.0756, 0.2182, 0.499], ["O", 0.5151, 0.37, 0.587], ["N", 0.4051, 0.4473, 0.8472], ["Zr", 0.3769, 0.4683, 0.6607], ["O", 0.8135, 0.2226, 0.6309], ["Zr", 0.4612, 0.9824, 0.7388], ["La", 0.628, 0.2591, 0.7051], ["Zr", 0.5901, 0.7011, 0.6769], ["La", 0.1593, 0.0344, 0.9303], ["N", 0.7408, 0.767, 0.5875], ["O", 0.3148, 0.0214, 0.471], ["O", 0.7784, 0.2121, 0.3113], ["O", 0.8826, 0.9756, 0.5796], ["La", 0.4022, 0.6093, 0.3807], ["O", 0.7444, 0.1379, 0.9163], ["O", 0.6103, 0.6683, 0.8645], ["Zr", 0.6699, 0.2748, 0.0026], ["Zr", 0.6625, 0.0872, 0.285], ["O", 0.5343, 0.2599, 0.3119]]}, "structure_after_r2scan": {"lattice_angstrom": [[11.15, 0.039, 0.195], [0.039, 11.404, -0.214], [0.195, -0.214, 11.526]], "sites_fractional": [["O", 0.4389, 0.787, 0.7705], ["N", 0.1408, 0.7823, 0.5995], ["O", 0.0323, 0.0937, 0.2201], ["N", 0.2749, 0.9684, 0.7576], ["La", 0.1454, 0.3787, 0.3818], ["Zr", 0.8199, 0.5946, 0.5223], ["O", 0.4434, 0.1467, 0.6736], ["La", 0.6865, 0.3975, 0.2769], ["Zr", 0.972, 0.2953, 0.619], ["O", 0.5326, 0.211, 0.8763], ["O", 0.8922, 0.6209, 0.9587], ["La", 0.9557, 0.5492, 0.1351], ["N", 0.9418, 0.6581, 0.7247], ["O", 0.9736, 0.4569, 0.531], ["O", 0.7963, 0.0325, 0.1477], ["La", 0.4099, 0.2135, 0.4917], ["Zr", 0.5317, 0.5236, 0.9795], ["O", 0.6631, 0.0318, 0.6935], ["Zr", 0.4447, 0.0175, 0.087], ["Zr", 0.3864, 0.283, 0.9287], ["N", 0.2869, 0.9244, 0.0848], ["O", 0.2798, 0.2255, 0.3201], ["Zr", 0.2493, 0.5614, 0.9008], ["N", 0.0323, 0.8601, 0.0553], ["Zr", 0.4911, 0.7848, 0.9478], ["Zr", 0.1314, 0.7454, 0.4049], ["Zr", 0.2438, 0.7893, 0.7465], ["N", 0.9606, 0.408, 0.7738], ["La", 0.9253, 0.9046, 0.2468], ["O", 0.0205, 0.9063, 0.7808], ["O", 0.1977, 0.5797, 0.4544], ["O", 0.2277, 0.2257, 0.8749], ["O", 0.1268, 0.4591, 0.9814], ["La", 0.1436, 0.0296, 0.597], ["Zr", 0.4514, 0.9098, 0.4173], ["Zr", 0.0936, 0.5836, 0.6164], ["Zr", 0.6572, 0.7354, 0.209], ["N", 0.9662, 0.6931, 0.4755], ["Zr", 0.9262, 0.2222, 0.1596], ["N", 0.1637, 0.7315, 0.903], ["O", 0.0434, 0.1785, 0.7349], ["Zr", 0.9682, 0.7824, 0.9086], ["Zr", 0.0659, 0.3077, 0.8867], ["Zr", 0.7047, 0.9434, 0.5402], ["Zr", 0.1929, 0.7746, 0.0804], ["N", 0.9968, 0.1898, 0.9899], ["O", 0.579, 0.0617, 0.4552], ["O", 0.4622, 0.0045, 0.2669], ["O", 0.3456, 0.4455, 0.2795], ["O", 0.6037, 0.5836, 0.1393], ["O", 0.315, 0.791, 0.3826], ["N", 0.2403, 0.5862, 0.7211], ["N", 0.5938, 0.8528, 0.0914], ["O", 0.5461, 0.7599, 0.3494], ["N", 0.511, 0.9702, 0.9188], ["Zr", 0.8356, 0.5314, 0.8127], ["La", 0.8665, 0.0633, 0.7742], ["O", 0.2726, 0.3779, 0.5641], ["O", 0.0097, 0.3693, 0.2268], ["Zr", 0.7032, 0.9826, 0.0067], ["O", 0.7331, 0.5584, 0.3829], ["N", 0.3772, 0.649, 0.0058], ["N", 0.7929, 0.3539, 0.1065], ["O", 0.3407, 0.1738, 0.08], ["Zr", 0.9448, 0.8059, 0.6251], ["O", 0.7374, 0.9356, 0.3527], ["O", 0.6785, 0.4225, 0.889], ["O", 0.8117, 0.8888, 0.9006], ["O", 0.5217, 0.8758, 0.5809], ["O", 0.4743, 0.6075, 0.5859], ["O", 0.0865, 0.9176, 0.3871], ["O", 0.7154, 0.5481, 0.6721], ["O", 0.5949, 0.1326, 0.114], ["N", 0.4986, 0.3673, 0.0629], ["O", 0.1154, 0.6913, 0.2249], ["O", 0.8335, 0.7178, 0.1985], ["La", 0.2127, 0.0392, 0.2809], ["Zr", 0.4051, 0.2957, 0.2078], ["O", 0.085, 0.2138, 0.4996], ["O", 0.5187, 0.3669, 0.5816], ["N", 0.4018, 0.4446, 0.8456], ["Zr", 0.3822, 0.4683, 0.6621], ["O", 0.8175, 0.2223, 0.6303], ["Zr", 0.4645, 0.9893, 0.741], ["La", 0.6265, 0.2622, 0.7034], ["Zr", 0.5934, 0.6985, 0.6793], ["La", 0.1543, 0.0358, 0.943], ["N", 0.7431, 0.7657, 0.5889], ["O", 0.3133, 0.0221, 0.4717], ["O", 0.7811, 0.2134, 0.305], ["O", 0.8843, 0.9697, 0.5814], ["La", 0.408, 0.6074, 0.3876], ["O", 0.7442, 0.1361, 0.9204], ["O", 0.6073, 0.6657, 0.8656], ["Zr", 0.6693, 0.2793, 0.0016], ["Zr", 0.6588, 0.0894, 0.2858], ["O", 0.535, 0.2568, 0.3147]]}, "run_times": ["r²SCAN and HSE06 on the channel in our DFT code, 2 runs (3 to 12 atoms): 8 to 30 s each on 16 vCPUs (AMD EPYC, Intel Xeon).", "melt, quench and vibrations of the glass with PET-MAD, 6 runs (97 atoms): 1,765 to 2,330 s each on 4 vCPUs (AMD EPYC).", "r²SCAN relaxation of the glass in our DFT code, 6 runs (97 atoms): 179 to 598 s each on 16 vCPUs (AMD EPYC).", "levels of the glass in our DFT code, once with HSE06 and twice with dielectric-dependent PBE0, 6 runs (97 atoms): 242 to 508 s each on 16 vCPUs (AMD EPYC, Intel Xeon).", "melt and quench of the film with PET-MAD, 16 runs (116 atoms): 1,036 to 2,234 s each on 4 vCPUs (AMD EPYC, Intel Xeon).", "relaxation of the sheet on the film with PET-MAD and D3, 16 runs (152 atoms): 264 to 747 s each on 4 vCPUs (AMD EPYC, Intel Xeon).", "r²SCAN+rVV10 relaxation of the stack in our DFT code, 16 runs (152 atoms): 82 to 581 s each on 16 vCPUs (AMD EPYC, Intel Xeon)."]}